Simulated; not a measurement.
{"formula": "Ca3MnN3", "space_group": "Cmcm", "property": "surface energy and band edges", "of": {"face": "(1 1 1)", "termination": "Ca, with Ca at 0.25 Å and N at 0.42 Å beneath it as cut"}, "method": {"name": "r²SCAN on a slab, with HSE06 for the band edges that are marked so", "program": "dft", "known_error": "Magnets with a gap are untested, and on ten faces of other crystals ionisation energies were on average 0.8 eV too low in r²SCAN and 0.4 eV off in HSE06, and up to 1.7 and 1.1 too low."}, "notes": ["The slab was started in the crystal's magnetic order, and no other was tried at the face.", "The band edges are the crystal's own, and leave out the face's states in the gap.", "The moments are sizes, for each element's outermost atoms, however deep those lie. Each is within a sphere whose radius is about 0.4 of its atom's shortest bond, so a change in that bond at the face changes the value by that alone.", "The cut breaks 18.6 Ca–N (2.47 to 2.57 Å) bonds per nm², for the two new faces together.", "The slab's atoms weren't shaken in DFT, so any distortion that orders the orbitals at the face may have been missed. In our tests with a U on six faces whose ions have a choice of orbitals, shaking lowered two surface energies, by 12 and 23%.", "The slab is bare and stoichiometric. A learned potential (PET-OMat) chose its cut and starting positions, from which r²SCAN relaxed it, with its middle held. A reconstruction may have been missed.", "The remaining notes are on the crystal's structure and ground state.", "r²SCAN can choose the wrong magnetic order, or give one to a crystal that really has none."], "caution": "The crystal's structure or ground state is in some doubt; see the notes after the results.", "structure": {"cell": {"a": 8.338, "b": 10.185, "c": 5.011}, "sites": [["Ca", "4c", 0, 0.1078, 0.25], ["Ca", "8g", 0.2124, 0.384, 0.25], ["Mn", "4c", 0, 0.6995, 0.25], ["N", "4c", 0, 0.8745, 0.25], ["N", "8g", 0.1921, 0.6255, 0.25]], "relaxed_in": "r²SCAN", "starting_structure": "a calculated one from the Materials Project", "slab": {"atoms": 70, "thickness_A": 19.8, "surface_cell": {"a": 6.58, "b": 8.27, "gamma": 81.0}}}, "values": {"surface_energy_J_per_m2": 1.2, "ionisation_energy_eV": 2.85, "electron_affinity_eV": 2.4, "ionisation_energy_hse06_eV": 3.71, "electron_affinity_hse06_eV": 2.17, "gap_at_face_eV": 0.35, "empty_surface_states_below_conduction_bottom_eV": 0.1, "tensile_surface_stress_averaged_over_directions_N_per_m": 0.2, "outer_atoms_move_out_from_slab_middle_A": {"Ca": -0.16}, "moment_within_spheres_of_topmost_atoms_μB": {"Mn": 0.78}, "their_moment_within_spheres_in_the_crystal_μB": {"Mn": 1.56}}, "ground_state": {"method": "r²SCAN", "program": "dft", "energy_above_hull_meV_per_atom": 0, "magnetic_order": "antiferromagnetic"}, "notes_on_the_results": {"notes": ["The remaining notes are on the crystal's structure and ground state.", "Without a U, the gap in r²SCAN of a compound with moments on an open d shell can be several times too narrow."]}, "run_times": {"this_property": ["The learned potential PET-OMat, first guess at the structure, which DFT may not use (14 atoms): 11 s on 4 vCPUs (AMD EPYC).", "The learned potential PET-OMat, screening and relaxations of candidate slabs, 3 runs (at most 96 atoms): from 48 s (1 face) to 6.2 min (12 faces) on 16 vCPUs (AMD EPYC), summing to 8.6 min.", "r²SCAN relaxation in a fixed cell, 6 runs (spin-polarised, cell with vacuum): from 56 s (56 atoms, 15 k-points, 4 steps) to 2.7 min (70 atoms, 12 k-points, 5 steps) on 16 vCPUs (AMD EPYC), summing to 9.6 min.", "r²SCAN single point, 12 runs (spin-polarised): from 16 s (14 atoms, 175 k-points) to 2.5 min (70 atoms, 20 k-points, cell with vacuum) on 16 vCPUs (AMD EPYC), summing to 12 min.", "r²SCAN single point with band energies, 3 runs (spin-polarised, cell with vacuum): from 1.8 min (56 atoms, 24 k-points, bands at 22 k-points) to 5.0 min (70 atoms, 20 k-points, bands at 20 k-points) on 16 vCPUs (AMD EPYC), summing to 9.4 min.", "r²SCAN single point with band energies, 2 runs (14 atoms, bands at 1 k-point, spin-polarised): 20 s (36 k-points) and 36 s (90 k-points) on 4 vCPUs (AMD EPYC).", "HSE06 single point with band energies (14 atoms, 36 k-points, bands at 2 k-points, spin-polarised): 32 s on 16 vCPUs (AMD EPYC).", "HSE06 single point, 3 runs (42 atoms, spin-polarised, cell with vacuum): from 2.6 min (6 k-points) to 3.5 min (8 k-points) on 16 vCPUs (AMD EPYC), summing to 9.4 min.", "Together these used 13 vCPU-hours.", "These runs were for 3 cuts of its faces together."]}}